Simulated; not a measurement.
{"formula": "KOs2O6", "space_group": "Fd-3m", "property": "relaxed structure and ground state", "method": {"name": "MS2", "program": "VASP 6.6.1", "in_general": "The crystal is relaxed with density functional theory in VASP, a plane-wave PAW code, using MS2, a meta-GGA functional, with spin. DFT starts from a learned potential's guess (PET-MAD or PET-OMat) where that lies near the starting structure, and from the starting structure too where the guess goes far. A few collinear magnetic orders are tried wherever a moment survives, and the relaxation keeps the starting symmetry unless such an order lowers it. All this is at 0 K, for perfectly ordered crystals, without zero-point energy, spin–orbit coupling, a Hubbard U or long-range dispersion forces. VASP gives the energies, forces and stresses, and our own optimiser moves the atoms and the cell, with the stress corrected for the finite cutoff. In our tests, runs on one structure settled in states up to 0.17 eV per atom apart, and volumes were up to 8% too small."}, "structure": {"origin_choice": 2, "cell": {"a": 10.092}, "sites": [["K", "8a", 0.125, 0.125, 0.125], ["Os", "16d", 0.5, 0.5, 0.5], ["O", "48f", 0.4341, 0.125, 0.125]], "relaxed_in": "MS2", "starting_structure": "a measured one from the Crystallography Open Database", "before_relaxation": {"space_group": "Fd-3m", "origin_choice": 2, "cell": {"a": 10.086}, "sites": [["K", "8a", 0.125, 0.125, 0.125], ["Os", "16d", 0.5, 0.5, 0.5], ["O", "48f", 0.436, 0.125, 0.125]]}}, "values": {"volume_Å3_per_atom": 14.28, "density_g_per_cm3": 6.66, "formation_energy_eV_per_atom": -1.15, "band_gap_eV": 0.0, "magnetic_order": "none"}, "measured": ["Measured at an unlisted temperature: a = 10.086 Å (Journal of Solid State Chemistry 179, 336, 2006; COD 1529026). The relaxed volume is 0.2% larger. In the measured cell, the relaxed fractional coordinates put every atom within 0.02 Å of its measured place."], "notes_on_the_results": {"notes": ["Relaxed KOs₂O₆: space group Fd-3m, 18 atoms in the primitive cell, 14.28 Å³ per atom, 6.66 g/cm³", "Neighbours: K has 18 O (6 at 3.12 and 12 at 3.62 Å). Os has 6 O at 1.90 Å [OsO₆ octahedron]. O has 2 Os at 1.90 Å (139° apart) and 3 K (1 at 3.12 and 2 at 3.62 Å). The shortest Os–Os distance is 3.57 Å.", "Formation energy: −1.150 eV per atom, from bcc K (space group Im-3m), hcp Os (space group P6_3/mmc) and O₂ molecules.", "Magnetism: no moments. No lower state came from starting with parallel or opposed spins. The first, coarse run had moments, which died in the relaxation.", "Band gap (MS2): none, so it is a metal. The density of states at the Fermi level, averaged over about 0.1 eV, is 0.31 per eV per atom."]}, "run_times": {"this_calculation": ["VASP, MS2 single point, 5 runs (18 atoms): from 2.1 min (4×4×4 k-mesh, light settings) to 7.7 min (4×4×4 k-mesh, spin-polarised, light settings) on 4 vCPUs, summing to 24 min.", "VASP, MS2 single point, 2 runs (36 atoms, 32 k-points, spin-polarised, light settings): 50 to 56 min each on 16 vCPUs (AMD EPYC).", "The learned potential PET-OMat, finite-difference Hessian to precondition DFT's relaxation, 2 runs (18 atoms): 9 to 12 s each on 4 vCPUs (Intel Xeon).", "VASP, MS2 relaxation, 2 runs (18 atoms, 5×5×5 k-mesh, spin-polarised): 17 min (3 steps) and 23 min (4 steps) on 16 vCPUs.", "VASP, MS2 single point with band energies (18 atoms, 6×6×6 k-mesh, bands at 32 k-points): 4.7 min on 16 vCPUs (AMD EPYC).", "Together these used 42 vCPU-hours."]}}